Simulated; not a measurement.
{"formula": "Cs3ZnI5", "space_group": "Pnma", "property": "band gap under pressure", "method": {"name": "r²SCAN+rVV10, from cells of slightly less and more volume with the shape and atoms relaxed, at 0 K", "program": "dft", "known_error": "In our tests of r²SCAN on nine mostly stiff crystals without moments, the gap's dE/d ln V was on average 1.0 eV from the measured one and its dE/dP 7 meV per GPa, though a soft crystal's error per GPa can be many times that."}, "notes": ["The slopes leave out spin–orbit coupling, which can change them.", "The remaining notes are on the crystal's structure and ground state.", "The gap of a halide in r²SCAN+rVV10 is typically 25 to 35% too narrow, by our tests.", "With spin–orbit coupling a gap in r²SCAN+rVV10 is usually too narrow, so it needn't be nearer the real one than the gap without."], "caution": "Some of these results are doubtful; see the notes after them.", "values": {"gap_slope_with_pressure_meV_per_GPa": 16.1, "gap_slope_with_log_volume_eV": -0.19, "least_direct_gap_slope_with_log_volume_eV": -0.19, "hydrostatic_bulk_modulus_GPa": 11.9}, "structure": {"cell": {"a": 9.877, "b": 11.583, "c": 14.497}, "sites": [["Cs", "4c", 0.0843, 0.25, 0.0478], ["Cs", "8d", 0.0774, 0.0123, 0.3269], ["Zn", "4c", 0.1865, 0.25, 0.6055], ["I", "4c", 0.1374, 0.25, 0.7824], ["I", "4c", 0.325, 0.25, 0.2642], ["I", "4c", 0.4638, 0.25, 0.9923], ["I", "8d", 0.1904, 0.5588, 0.0625]], "relaxed_in": "r²SCAN+rVV10", "starting_structure": "a measured one from the Crystallography Open Database"}, "ground_state": {"method": "r²SCAN+rVV10", "program": "dft", "energy_above_hull_meV_per_atom": 0, "band_gap_eV": 3.69, "band_gap_with_spin_orbit_eV": 3.44, "magnetic_order": "none"}, "notes_on_the_results": {"notes": ["With 2% less and more volume (steps of 0.02 in ln V), and the shape and atoms relaxed, the pressure changes by +0.25 and −0.22 GPa, which is a bulk modulus of 11.9 GPa. Each 1% of volume changes a by 0.32%, b by 0.22% and c by 0.46%.", "The r²SCAN+rVV10 gap changes by +4 meV when squeezed and by −3 meV when stretched, so dE/d ln V is −0.19 eV and dE/dP is 16.1 meV per GPa.", "The gap stays direct, so the least direct gap has nearly the same slope.", "A slope of under 1 eV in the volume is within the method's error, so even its sign is unsure.", "The remaining notes are on the crystal's structure and ground state.", "Learned potentials relaxed some other structures of this formula and put them higher, and DFT didn't calculate them, so one may still be lower.", "The ground state's band edges weren't searched for again with spin–orbit coupling, so its gap with that may be too wide."]}, "run_times": {"this_property": ["r²SCAN+rVV10 relaxation in a fixed cell, 6 runs (36 atoms, 24 k-points): from 46 s (1 step) to 1.7 min (4 steps) on 16 vCPUs (Intel Xeon), summing to 7.5 min.", "r²SCAN+rVV10 single point with band energies, 3 runs (36 atoms, 8 k-points, bands at 32 k-points): 51 to 62 s each on 16 vCPUs (Intel Xeon), summing to 2.8 min.", "Together these used 2.7 vCPU-hours."]}}